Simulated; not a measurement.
{"formula": "Cu2MgSnS4", "space_group": "I-42m", "property": "point defect", "of": {"defect": "S vacancy"}, "method": {"name": "DD-RSH-CAM supercell at one k-point, with the atoms held where r²SCAN left them after a search in PBEsol, and corrected for its size", "program": "VASP 6.6.1, with our DFT code for the band gap and the permittivities, and pydefect 0.10.1 for the correction", "known_error": "Seven anion vacancies' levels were 0.2 eV from measured ones on average."}, "notes": ["Charges from +2 to 0 were calculated, in a supercell of 48 atoms whose images lie 10.3 Å apart. There, at one mean-value k-point, away from Γ, VASP relaxed six defect structures with PBEsol, and then, with r²SCAN, the best at each charge that the defect held. A relaxation stops, often at its first step in the second functional, once it is predicted to gain under 4 meV more in the first or 8 meV in the second, and that gain is counted. One that runs out of steps may have up to 50 meV left. The size correction (after Kumagai and Oba) uses a static permittivity of 9.9 to 10.2 by axis.", "The remaining notes are on the crystal's structure and ground state.", "r²SCAN puts Cu's and Ag's filled d levels too high, so such a compound's gap is typically 0.6 to 1.1 eV too narrow, and can close."], "caution": "Some of these results are doubtful; see the notes after them.", "values": {"host_band_gap_eV": 2.07, "stable_charges": [0], "further_charges_may_be_stable": true, "transition_levels": []}, "structure": {"cell": {"a": 5.523, "c": 10.813}, "sites": [["Cu", "4d", 0, 0.5, 0.25], ["Mg", "2a", 0, 0, 0], ["Sn", "2b", 0, 0, 0.5], ["S", "8i", 0.2484, 0.2484, 0.3641]], "relaxed_in": "r²SCAN", "starting_structure": "a calculated one, made by putting other elements into a structure from the Materials Project or the Crystallography Open Database and relaxing it with the learned potential PET-OMat"}, "ground_state": {"method": "r²SCAN", "program": "our DFT code", "energy_above_hull_meV_per_atom": 19, "magnetic_order": "none"}, "notes_on_the_results": {"notes": ["VASP then ran DD-RSH-CAM on one of the defect's structures and on the perfect cell, with the atoms held. Those are the states that were stable in r²SCAN or might become so, and the hybrid hasn't tested any other charge. The valence-band top is the perfect cell's highest level, moved by r²SCAN's step from its k-point to the true top, and the gap of 2.1 eV is DD-RSH-CAM's by our DFT code. These values leave out spin–orbit coupling, which narrows the ground state's gap by 0.03 eV. DD-RSH-CAM's share of exact exchange falls from 100% at short range to 13% at long range, which is the inverse of the crystal's electronic permittivity, and is half way between at 0.4 Å. In our tests DD-RSH-CAM gives Cu₂O its measured gap, but makes those of CuCl, CuBr and CuI 0.5 to 0.8 eV too wide.", "The defect is neutral at every Fermi level, with no level found in the gap. No positive state was found to be stable in the gap. No negative state was found to be stable in the gap.", "Counting from the valence-band top, the study from r²SCAN's energies, in HSE06's gap of 1.5 eV, has no level in the gap.", "At a charge of 0, its 2 nearest Cu (at first 2.31 Å away) move about 0.6 Å outwards, its nearest Sn (at first 2.43 Å away) moves about 0.5 Å inwards, and its nearest Mg (at first 2.45 Å away) moves by under 0.05 Å on average.", "No run was made at a negative charge, since the search stops where PBEsol shows no level of the defect's own for more electrons, so such a state isn't ruled out."]}, "run_times": {"this_property": ["Our DFT code, r²SCAN DFPT permittivity and Born charges with their ground state (8 atoms, 245 k-points, 980-point k-mesh for the density and further k-points of its own for the field's response): 71 s on 16 vCPUs (AMD EPYC).", "Our DFT code, RPA@r²SCAN dielectric matrix at one q-point with its ground state (8 atoms, 4 k-points, 688 empty bands, 150 eV screening cutoff): 12 s on 16 vCPUs (AMD EPYC).", "Our DFT code, DD-RSH-CAM single point (8 atoms, 5×5×5 k-mesh): 52 s on 16 vCPUs (AMD EPYC).", "Our DFT code, DD-RSH-CAM's screened stand-in single point with band energies (8 atoms, 5×5×5 k-mesh, bands at 1 k-point): 72 s on 16 vCPUs (AMD EPYC).", "Our DFT code, HSE06 single point with band energies (8 atoms, 5×5×5 k-mesh, bands at 1 k-point): 47 s on 16 vCPUs (AMD EPYC).", "Our DFT code, r²SCAN single point with band energies (8 atoms, 147 k-points, bands at 4 k-points): 9 s on 4 vCPUs (AMD EPYC).", "Our DFT code, r²SCAN DFPT Γ-point phonons, permittivity and Born charges with their ground state (8 atoms, 245 k-points, 980-point k-mesh for the density and further k-points of its own for the field's response): 80 s on 16 vCPUs (AMD EPYC).", "pydefect, finite-size charge corrections, 3 runs: 2 to 3 s each on 4 vCPUs (AMD EPYC), summing to 8 s.", "Its runs, timed or not, include those on the perfect crystal, and the semilocal search for the defect's structures."]}}